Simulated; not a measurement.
{"formula": "Tl3PO3S", "space_group": "P6_3", "property": "orbital make-up of the electronic states", "method": {"name": "r²SCAN+rVV10, with Löwdin's projections of the states", "program": "our DFT code", "known_error": "In our tests on 61 crystals, our DFT code and VASP agreed within 0.05 eV on a centre and 1 point on a share nine times in ten, but another choice of orbitals often changes a share by 10 to 60% of itself, and typically moves a centre by 0.1 eV, or by 0.3 for an early metal's d and 0.7 for a metal's p."}, "notes": ["Our DFT code projects the states on free atoms' orbitals, made orthogonal by Löwdin's method, and our own script averages over energy, so counts and shares are approximate.", "A shell's centre is the mean energy of the middle 80% of its filled states, over all its element's atoms, and its marks are the means around their 10% and 90% points. Its count includes its share of the bonds, so a formally empty shell has one too.", "What a shell has below the lowest energy that is counted, as in the 2s bands of N, O and F, is left out, so its count can be short.", "Energies are from the valence-band top, and states are counted down to −12 eV, or −17 for Tl 6s. A shell may have gaps between its marks, so its centre is a mean and needn't be a level. Weight in a distant band can pull a mark far out, and the centre too.", "The shares of the highest filled and the lowest empty state are means over any states that are degenerate with them. Those within 0.3 eV can differ, since a flatter band nearby can outweigh that state.", "The rest of the states lies in shells that aren't named, such as most elements' outer s, or in no orbital, as between the atoms.", "These states are calculated without spin–orbit coupling, which would split Tl 6p.", "The remaining notes are on the crystal's structure and ground state.", "The gap in r²SCAN+rVV10 is typically 20 to 30% too narrow, by our tests.", "With spin–orbit coupling a gap in r²SCAN+rVV10 is usually too narrow, so it needn't be nearer the real one than the gap without."], "structure": {"cell": {"a": 8.413, "c": 5.664}, "sites": [["Tl", "6c", 0.07, 0.3277, 0], ["P", "2b", "1/3", "2/3", 0.6035], ["O", "6c", 0.1328, 0.5657, 0.6867], ["S", "2b", "1/3", "2/3", 0.2359]], "relaxed_in": "r²SCAN+rVV10", "starting_structure": "a calculated one, made by putting other elements into a structure from the Materials Project or the Crystallography Open Database and relaxing it with the learned potential PET-OMat"}, "values": {"filled_shells": {"Tl 6s": {"electrons_per_atom": 1.7, "centre_eV": -3.47, "lower_mark_eV": -6.1, "upper_mark_eV": -0.5}, "Tl 6p": {"electrons_per_atom": 0.8, "centre_eV": -2.69, "lower_mark_eV": -6.2, "upper_mark_eV": -0.4}, "P 3p": {"electrons_per_atom": 1.2, "centre_eV": -5.33, "lower_mark_eV": -6.6, "upper_mark_eV": -3.2}, "O 2p": {"electrons_per_atom": 4.9, "centre_eV": -3.39, "lower_mark_eV": -6.5, "upper_mark_eV": -1.1}, "S 3p": {"electrons_per_atom": 4.5, "centre_eV": -1.8, "lower_mark_eV": -5.8, "upper_mark_eV": -0.3}}, "shares_within_0.3_eV_of_the_valence_band_top_percent": {"S 3p": 45, "Tl 6s": 24, "O 2p": 19, "Tl 6p": 10, "the rest": 1}, "shares_within_0.3_eV_of_the_conduction_band_bottom_percent": {"Tl 6p": 77, "S 3p": 4, "Tl 6s": 3, "O 2p": 3, "P 3p": 1, "the rest": 11}, "shares_of_the_highest_filled_state_percent": {"S 3p": 57, "Tl 6s": 25, "O 2p": 9, "Tl 6p": 8, "the rest": 1}, "shares_of_the_lowest_empty_state_percent": {"Tl 6p": 84, "S 3p": 4, "O 2p": 2, "the rest": 9}}, "ground_state": {"method": "r²SCAN+rVV10", "program": "our DFT code", "energy_above_hull_meV_per_atom": 44, "magnetic_order": "none"}, "run_times": {"this_property": ["Our DFT code, r²SCAN+rVV10 single point with density of states (16 atoms, 80 k-points, 640-point k-mesh for the density of states): 53 s on 16 vCPUs (Intel Xeon)."]}}